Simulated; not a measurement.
{"formula": "(NH4)2Fe3(P2O7)2·2H2O", "space_group": "P2_1/c", "property": "magnetic ordering temperature, exchange couplings and magnons", "method": {"name": "r²SCAN+U+rVV10 (U = 2.5 eV on Fe) fit to collinear orders' energies, with a classical Monte Carlo", "program": "The DFT code and UppASD 6.0.2", "known_error": "On oxides and fluorides with a U it was mostly too low, and came within a quarter of the measured ordering temperature for 7 of 9 in our first test but only 1 of 11 in a second, where it gave 0.1 to 2 times the measured one, and it was far too high for a ferromagnetic iodide."}, "notes": ["These values belong to the calculated collinear order, which may well not be the real one, and another order would have others.", "The couplings are from the energies of collinear orders, with the relaxed crystal held. 15 runs were made, in cells of up to 148 atoms. The k-meshes have 9 to 18 points.", "The magnons are from linear spin-wave theory without anisotropy.", "The Curie–Weiss temperature is much rougher than an ordering temperature, and can have the wrong sign where couplings compete.", "A coupling's neighbours are the number of such pairs that an atom of its first site has, on average.", "With the same couplings, quantum spins S would have mean-field and Curie–Weiss temperatures (S + 1)/S times as large as these classical ones.", "With a U the couplings and magnons may still be too strong. Classical spins order too low, which can hide that in the temperature.", "An element's sites are numbered as they come in the structure.", "The remaining notes are on the crystal's structure and ground state.", "In our tests on oxides, the gap in r²SCAN with a U missed measured ones by 0.5 eV on average, and was about as often too wide as too narrow.", "r²SCAN+U+rVV10 can choose the wrong magnetic order, or give one to a crystal that really has none."], "caution": "Some of these results are doubtful; see the notes after them.", "values": {"neel_temperature_K": 9.6, "mean_field_temperature_K": 23, "curie_weiss_temperature_K": 11, "model_keeps_the_order": true, "magnon_bandwidth_meV": 5.4, "fastest_magnon_speed_km_per_s": 0.54, "slowest_magnon_speed_km_per_s": 0.1, "mean_spins_with_what_they_induce_μB": {"Fe1": 4.0, "Fe2": 4.0}, "chief_couplings": [{"pair": "Fe1–Fe2", "distance_Å": 3.18, "neighbours": 2, "spins": "parallel", "J_meV": 2.68}, {"pair": "Fe1–Fe2", "distance_Å": 4.77, "neighbours": 2, "spins": "opposed", "J_meV": -0.66}, {"pair": "Fe1–Fe2", "distance_Å": 5.18, "neighbours": 2, "spins": "opposed", "J_meV": -0.03}, {"pair": "Fe1–Fe2", "distance_Å": 5.32, "neighbours": 2, "spins": "parallel", "J_meV": 0.05}, {"pair": "Fe2–Fe2", "distance_Å": 3.35, "neighbours": 1, "spins": "parallel", "J_meV": 0.99}, {"pair": "Fe2–Fe2", "distance_Å": 5.03, "neighbours": 2, "spins": "opposed", "J_meV": -0.06}, {"pair": "Fe2–Fe2", "distance_Å": 7.15, "neighbours": 1, "spins": "parallel", "J_meV": 0.02}, {"pair": "Fe1–Fe1", "distance_Å": 6.2, "neighbours": 4, "spins": "opposed", "J_meV": -0.33}]}, "structure": {"cell": {"a": 9.271, "b": 8.104, "c": 9.377, "beta": 99.44}, "sites": [["N", "4e", 0.4352, 0.2309, 0.0187], ["H", "4e", 0.2166, 0.0253, 0.7409], ["H", "4e", 0.3738, 0.5123, 0.2043], ["H", "4e", 0.3514, 0.1964, 0.5401], ["H", "4e", 0.4374, 0.1223, 0.0783], ["H", "4e", 0.4243, 0.203, 0.9115], ["H", "4e", 0.4637, 0.7113, 0.9476], ["Fe", "2a", 0, 0, 0], ["Fe", "4e", 0.1338, 0.6384, 0.9984], ["P", "4e", 0.0964, 0.2031, 0.2895], ["P", "4e", 0.3015, 0.5558, 0.7346], ["O", "4e", 0.003, 0.2088, 0.1396], ["O", "4e", 0.0394, 0.0784, 0.3876], ["O", "4e", 0.1278, 0.1297, 0.8605], ["O", "4e", 0.189, 0.6207, 0.6104], ["O", "4e", 0.2538, 0.1348, 0.2618], ["O", "4e", 0.2695, 0.507, 0.1617], ["O", "4e", 0.3008, 0.6474, 0.8758], ["O", "4e", 0.4542, 0.5386, 0.6991]], "relaxed_in": "r²SCAN+U+rVV10 (U = 2.5 eV on Fe)", "starting_structure": "a measured one from the Crystallography Open Database"}, "ground_state": {"method": "r²SCAN+U+rVV10", "program": "dft", "energy_above_hull_meV_per_atom": 0, "magnetic_order": "antiferromagnetic"}, "notes_on_the_results": {"notes": ["They are fitted to E = −Σ J e·e over pairs of unit vectors, so a positive J favours parallel spins. There are 8 couplings, out to 7.1 Å, which take in those of longer bonds. The fit has no separate term for 3 bonds within that reach, the shortest at 6.36 Å, so their couplings are either missing or taken in by others. The fit misses the energies by 0.01 meV per spin, where those energies span 5.0 meV per spin.", "All of one atom's couplings add up to: Fe1 +8.17, Fe2 +4.56 meV. In such a sum each counts as positive where it favours this order. In the model, parallel spins lie 1.4 meV per spin above this order, with the structure held.", "In the model this order is stable against every small turn, so no spiral, canting or other order lies lower.", "In one direction its order has next to no stiffness, since its layers or chains are hardly coupled or since couplings cancel, and a lone layer or chain of such spins never quite orders. So the Monte Carlo's figure is only an estimate: the temperature at which the order spreads across the finite sample that was simulated, or across one of its layers. Whether and where the real crystal orders would depend on its anisotropy and on quantum fluctuations, which are left out."]}, "run_times": {"this_property": ["r²SCAN+U+rVV10 single point, 15 runs (spin-polarised): from 29 s (74 atoms, 18 k-points) to 1.9 min (148 atoms, 9 k-points) on 16 vCPUs (AMD EPYC), summing to 13 min.", "UppASD, classical Heisenberg Monte Carlo temperature scan with the model's ground state and spin waves (6 spins and 28 couplings per cell, supercells of some thousands of spins): 52 s on 16 vCPUs (AMD EPYC).", "Together these used 3.7 vCPU-hours."]}}